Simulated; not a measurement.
{"formula": "RbGeBr2F", "space_group": "P2_1/m", "property": "orbital make-up of the electronic states", "method": {"name": "r²SCAN+rVV10, with Löwdin's projections of the states", "program": "our DFT code", "known_error": "In our tests on 61 crystals, our DFT code and VASP agreed within 0.05 eV on a centre and 1 point on a share nine times in ten, but another choice of orbitals often changes a share by 10 to 60% of itself, and typically moves a centre by 0.1 eV, or by 0.3 for an early metal's d and 0.7 for a metal's p."}, "notes": ["Our DFT code projects the states on free atoms' orbitals, made orthogonal by Löwdin's method, and our own script averages over energy, so counts and shares are approximate.", "A shell's centre is the mean energy of the middle 80% of its filled states, over all its element's atoms, and its marks are the means around their 10% and 90% points. Its count includes its share of the bonds, so a formally empty shell has one too.", "What a shell has below the lowest energy that is counted, as in the 2s bands of N, O and F, is left out, so its count can be short.", "Energies are from the valence-band top, and states are counted down to −12 eV, or −17 for Rb 4p and Ge 4s. A shell may have gaps between its marks, so its centre is a mean and needn't be a level. Weight in a distant band can pull a mark far out, and the centre too.", "The shares of the highest filled and the lowest empty state are means over any states that are degenerate with them. Those within 0.3 eV can differ, since a flatter band nearby can outweigh that state.", "The rest of the states lies in shells that aren't named, such as most elements' outer s, or in no orbital, as between the atoms. Most metals' empty p shells aren't projected on, so their neighbours' counts and shares take in part of that weight.", "These states are calculated without spin–orbit coupling, which would split Br 4p and Rb 4p.", "The remaining notes are on the crystal's structure and ground state.", "The gap of a halide in r²SCAN+rVV10 is typically 25 to 35% too narrow, by our tests."], "values": {"filled_shells": {"Rb 4p": {"electrons_per_atom": 6.0, "centre_eV": -9.45, "lower_mark_eV": -9.5, "upper_mark_eV": -9.4}, "Ge 4s": {"electrons_per_atom": 1.7, "centre_eV": -5.09, "lower_mark_eV": -8.3, "upper_mark_eV": -0.2}, "Ge 4p": {"electrons_per_atom": 1.3, "centre_eV": -2.68, "lower_mark_eV": -4.2, "upper_mark_eV": -0.3}, "Br 4p": {"electrons_per_atom": 5.5, "centre_eV": -1.64, "lower_mark_eV": -3.3, "upper_mark_eV": -0.7}, "F 2p": {"electrons_per_atom": 5.6, "centre_eV": -4.08, "lower_mark_eV": -6.5, "upper_mark_eV": -2.6}}, "shares_within_0.3_eV_of_the_valence_band_top_percent": {"Br 4p": 59, "Ge 4s": 22, "Ge 4p": 13, "F 2p": 4, "the rest": 2}, "shares_within_0.3_eV_of_the_conduction_band_bottom_percent": {"Ge 4p": 54, "Br 4p": 10, "F 2p": 3, "Ge 4s": 2, "the rest": 31}, "shares_of_the_highest_filled_state_percent": {"Br 4p": 59, "Ge 4s": 23, "Ge 4p": 12, "F 2p": 4, "the rest": 1}, "shares_of_the_lowest_empty_state_percent": {"Ge 4p": 52, "Br 4p": 6, "F 2p": 3, "Ge 4s": 1, "the rest": 37}}, "structure": {"cell": {"a": 5.444, "b": 8.041, "c": 8.003, "beta": 109.45}, "sites": [["Rb", "2e", 0.1575, 0.25, 0.3136], ["Ge", "2e", 0.5023, 0.25, 0.9335], ["Br", "4f", 0.3509, 0.0166, 0.7056], ["F", "2e", 0.1998, 0.25, 0.9793]], "relaxed_in": "r²SCAN+rVV10", "starting_structure": "a calculated one, made by putting other elements into a structure from the Materials Project or the Crystallography Open Database and relaxing it with the learned potential PET-OMat"}, "ground_state": {"method": "r²SCAN+rVV10", "program": "our DFT code", "energy_above_hull_meV_per_atom": 80, "magnetic_order": "none"}, "notes_on_the_results": {"notes": ["The highest energy at which Rb 4p holds most of the states is −9.35 eV, and the next band begins 1.90 eV above that."]}, "run_times": {"this_property": ["Our DFT code, r²SCAN+rVV10 single point with density of states (10 atoms, 60 k-points, 616-point k-mesh for the density of states): 37 s on 16 vCPUs (Intel Xeon)."]}}